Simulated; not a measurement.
{"formula": "Cu3VTe3S", "space_group": "R3m", "property": "band gap under pressure", "method": {"name": "r²SCAN, from cells of slightly less and more volume with the shape and atoms relaxed, at 0 K", "program": "dft", "known_error": "In our tests of r²SCAN on nine mostly stiff crystals without moments, the gap's dE/d ln V was on average 1.0 eV from the measured one and its dE/dP 7 meV per GPa, though a soft crystal's error per GPa can be many times that."}, "notes": ["The slopes leave out spin–orbit coupling, which can change them.", "The remaining notes are on the crystal's structure and ground state.", "r²SCAN puts Cu's and Ag's filled d levels too high, so such a compound's gap is typically 0.6 to 1.1 eV too narrow, and can close."], "caution": "Some of these results are doubtful; see the notes after them.", "structure": {"cell": {"a": 8.055, "c": 10.308}, "sites": [["Cu", "9b", 0.1599, 0.8401, 0], ["V", "3a", 0, 0, 0.1677], ["Te", "9b", 0.1727, 0.8273, 0.2496], ["S", "3a", 0, 0, 0.9538]], "relaxed_in": "r²SCAN", "starting_structure": "a calculated one, made by putting other elements into a structure from the Materials Project or the Crystallography Open Database and relaxing it with the learned potential PET-OMat"}, "values": {"gap_slope_with_pressure_meV_per_GPa": -10.1, "gap_slope_with_log_volume_eV": 0.38, "least_direct_gap_slope_with_log_volume_eV": -0.03, "hydrostatic_bulk_modulus_GPa": 37.6}, "ground_state": {"method": "r²SCAN", "program": "dft", "energy_above_hull_meV_per_atom": 3, "band_gap_eV": 0.6, "band_gap_with_spin_orbit_eV": 0.56, "magnetic_order": "none"}, "notes_on_the_results": {"notes": ["With 2% less and more volume (steps of 0.02 in ln V), and the shape and atoms relaxed, the pressure changes by +0.78 and −0.72 GPa, which is a bulk modulus of 37.6 GPa. Each 1% of volume changes a by 0.29% and c by 0.42%.", "The r²SCAN gap changes by −9 meV when squeezed and by +7 meV when stretched, so dE/d ln V is 0.38 eV and dE/dP is −10.1 meV per GPa.", "The least direct gap changes by 0 meV when squeezed and by −1 meV when stretched, so its dE/d ln V is −0.03 eV and its dE/dP is 0.9 meV per GPa.", "A slope of under 1 eV in the volume is within the method's error, so even its sign is unsure."]}, "run_times": {"this_property": ["r²SCAN relaxation in a fixed cell, 5 runs (8 atoms, 200 k-points): from 19 s (1 step) to 47 s (5 steps) on 4 vCPUs (AMD EPYC), summing to 2.7 min.", "r²SCAN single point with band energies, 3 runs (8 atoms, 112 k-points, bands at 29 k-points): 16 to 22 s each on 4 vCPUs (AMD EPYC), summing to 54 s.", "Together these used 14 vCPU-minutes."]}}